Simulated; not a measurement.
{"formula": "Fe2Co5Ir", "space_group": "I4/mmm", "property": "relaxed structure and formation energy", "method": {"name": "r²SCAN", "program": "dft", "known_error": "On magnetic metals in our tests, it missed measured formation enthalpies by 0.08 eV per atom and volumes by 2% on average. Its competing phases and elements may have used any of our builds. Put on one zero, their energies agreed within 0.13 meV per atom in nine of ten, but about one magnetic run in fifty ended in another state."}, "notes": ["A learned potential took the relaxation's first steps, and DFT finished it. No distortion of lower symmetry was looked for, except any that an order of spins or orbitals brings, so the crystal may be unstable against one.", "The values with spin–orbit coupling rest on a further run, with no atom moved and the spins started along c. All the others leave it out.", "The hull is built from a list of measured and predicted phases of these elements, in the same method. Most of those were relaxed by a learned potential and then loosely by DFT, which in a few left the potential's cell as it was.", "In our tests the cohesive energies of 22 transition metals missed by 0.4 eV per atom on average, and a compound carries its elements' errors in proportion.", "The states at the Fermi level are averaged over about 0.1 eV.", "A label such as Co1 counts that element's sites, in the structure's order.", "The formation energy is relative to ferromagnetic bcc Fe, ferromagnetic fcc Co (lower in r²SCAN than its usual form) and fcc Ir.", "Our list of phases has no other structure of this formula, so none was compared.", "r²SCAN puts the magnetic metals Cr, Fe and Co too low in energy beside many of their compounds, so one that has been made can seem unstable, most of all where that element is among its competing phases. In our tests, the formation energies of CoSb, Co₂P, Zr₂Co, HfCo₂, FeGe, FeSi and Cr₃Si lay about 0.1 to 0.2 eV per atom above measured ones, but those of Pt's alloys with Cr or Fe (CrPt₃, FePt, FePt₃ and Fe₃Pt) lay about as far below.", "The magnetic orders were compared without spin–orbit coupling, which is strong on Ir, and can change which is lowest.", "r²SCAN can give a metal moments that are too large, or that the real one lacks, and can choose the wrong order."], "structure": {"cell": {"a": 3.978, "c": 11.817}, "sites": [["Fe", "4e", 0, 0, 0.2492], ["Co", "2a", 0, 0, 0], ["Co", "8g", 0, 0.5, 0.1309], ["Ir", "2b", 0, 0, 0.5]], "relaxed_in": "r²SCAN", "before_relaxation": {"source": "a calculated one from the Alexandria database", "space_group": "I4/mmm", "cell": {"a": 3.976, "c": 11.999}, "sites": [["Fe", "4e", 0, 0, 0.2495], ["Co", "2a", 0, 0, 0], ["Co", "8g", 0, 0.5, 0.1328], ["Ir", "2b", 0, 0, 0.5]]}}, "values": {"formation_energy_eV_per_atom": -0.09, "energy_above_hull_meV_per_atom": 22, "cohesive_energy_eV_per_atom": 5.1, "band_gap_eV": 0.0, "states_at_fermi_level_per_eV_per_atom": 0.64, "unenhanced_sommerfeld_coefficient_mJ_per_K2_per_mol_of_atoms": 1.51, "density_g_per_cm3": 10.63, "volume_Å3_per_atom": 11.69, "magnetic_order": "ferromagnetic", "kind_of_order_is_decided_in_this_method": true, "net_moment_μB_per_formula_unit": 16.2, "formation_energy_with_spin_orbit_eV_per_atom": -0.091, "band_gap_with_spin_orbit_eV": 0.0, "states_at_fermi_level_with_spin_orbit_per_eV_per_atom": 0.64, "dimensions_of_bonding": 3, "is_polar": false, "nearest_neighbours_Å": {"Fe–Co": 2.43, "Co–Co": 2.52, "Co–Ir": 2.52}, "neighbours": {"Fe": "8 Co (4 at 2.43 and 4 at 2.44 Å), 4 Fe at 2.81 Å and 1 Ir at 2.96 Å [1 more Co at 2.94 Å]", "Co1": "8 Co at 2.52 Å and 4 Ir at 2.81 Å", "Co2": "4 Fe (2 at 2.43 and 2 at 2.44 Å), 7 Co (2 at 2.52, 4 at 2.81 and 1 at 2.82 Å) and 2 Ir at 2.52 Å", "Ir": "12 Co (8 at 2.52 and 4 at 2.81 Å) and 2 Fe at 2.96 Å"}, "shortest_distances_of_other_pairs_Å": {"Ir–Ir": 3.98}, "lowest_mixture_of_other_formulas": [{"formula": "Fe3Co4", "space_group": "I4/mmm", "share_of_atoms": 0.542, "formation_energy_eV_per_atom": -0.189, "structure_is_from": "Alexandria"}, {"formula": "Co", "share_of_atoms": 0.316}, {"formula": "FeIr7", "space_group": "Fm-3m", "share_of_atoms": 0.143, "formation_energy_eV_per_atom": -0.071, "structure_is_from": "Alexandria"}], "energy_above_that_mixture_meV_per_atom": 22}, "run_times": {"relaxation_and_ground_state": ["The learned potential PET-OMat, first guess at the structure, which DFT may not use (8 atoms): 9 s on 4 vCPUs (AMD EPYC).", "r²SCAN single point, 16 runs: from 12 s (8 atoms, 100 k-points, spin-polarised) to 42 s (8 atoms, 972 k-points, spin-polarised) on 4 vCPUs, summing to 7.0 min.", "r²SCAN single point, 9 runs (16 atoms, spin-polarised): from 8 s (256 k-points, light settings) to 36 s (486 k-points) on 16 vCPUs, summing to 2.8 min.", "r²SCAN relaxation, 3 runs (spin-polarised): from 8 s (8 atoms, 400 k-points, 6 steps) to 27 s (16 atoms, 200 k-points, 7 steps) on 16 vCPUs (AMD EPYC), summing to 61 s.", "r²SCAN single point with band energies (8 atoms, 972 k-points, bands at 210 k-points, spin-polarised): 14 s on 16 vCPUs (AMD EPYC).", "r²SCAN single point with density of states (8 atoms, 243 k-points, 1,944-point k-mesh for the density of states, spin-polarised): 7 s on 16 vCPUs (AMD EPYC).", "r²SCAN+SOC single point with density of states (8 atoms, 243 k-points, 1,944-point k-mesh for the density of states): 19 s on 16 vCPUs (AMD EPYC).", "Together these used 1.7 vCPU-hours."]}}